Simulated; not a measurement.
{"formula": "Y8GeSb4Se3", "space_group": "R-3m", "property": "Mössbauer parameters", "of": {"nucleus": "121Sb"}, "method": {"name": "r²SCAN+rVV10", "program": "dft", "known_error": "In our tests its isomer shifts missed 16 measured ones by 0.5 mm/s on average, and its quadrupole couplings missed 83 measured ones of various elements, three of them Sb's, by 10% in the median."}, "notes": ["The parameters are for atoms at rest. Velocities are for the γ ray of 37.13 keV. The coupling is eQVzz, for the ground level's tabulated quadrupole moment Q of −543 mb (Stone, IAEA, INDC(NDS)-0833, 2021). A site's number counts its element's sites in the structure's order.", "The isomer shift is against InSb, from the density at the nucleus by a straight line that is fitted to the measured shifts of 16 sites. In our tests that line put InSb itself at +0.47 mm/s, and not at zero. How well it ranks similar crystals hasn't been tested.", "Spin–orbit coupling is left out, which can move the gradients at and beside Sb. In our tests it moved some heavy elements' by next to nothing, and Bi's in Bi₂Se₃ by over half."], "structure": {"cell": {"a": 8.467, "c": 20.755}, "sites": [["Y", "6c", 0, 0, 0.2521], ["Y", "18h", 0.163, 0.837, 0.079], ["Ge", "3a", 0, 0, 0], ["Sb", "3b", 0, 0, 0.5], ["Sb", "9d", 0.5, 0, 0.5], ["Se", "9e", 0.5, 0, 0]], "relaxed_in": "r²SCAN+rVV10", "starting_structure": "a calculated one from the Alexandria database"}, "values": {"sites": {"Sb1": {"isomer_shift_mm_per_s": 1.57, "quadrupole_coupling_mm_per_s": -1.29, "Vzz_1e21_V_per_m2": 2.94, "asymmetry": 0, "Vzz_axis": "along c"}, "Sb2": {"isomer_shift_mm_per_s": 1.61, "quadrupole_coupling_mm_per_s": -1.01, "Vzz_1e21_V_per_m2": 2.29, "asymmetry": 0.33, "Vzz_axis": "at 27° to its shortest bond (to Y)"}}, "mean_isomer_shift_mm_per_s": 1.6}, "ground_state": {"method": "r²SCAN+rVV10", "program": "dft", "energy_above_hull_meV_per_atom": 23, "magnetic_order": "none"}, "notes_on_the_results": {"notes": ["By Löwdin's projections, Sb1's valence shell holds 1.52 s and 4.03 p electrons, of which the p orbital along the axis of Vzz holds 1.35 electrons, and the two across it 1.34 each on average; Sb2's valence shell holds 1.49 s and 3.98 p electrons, of which the p orbital along the axis of Vzz holds 1.33 electrons, and the two across it 1.33 each on average. These counts move charge from anions to cations, so they compare only between sites with like neighbours, and to about 0.03 electron. In our tests an imbalance of under 0.2 electron followed the gradient poorly. In a few test crystals an s electron was worth about −19 mm/s of shift, and a p electron +1."]}, "run_times": {"this_property": ["r²SCAN+rVV10 single point with electric field gradients, 2 runs (16 atoms): 15 s (6×6×6 k-mesh) and 18 s (432 k-points) on 16 vCPUs (AMD EPYC).", "r²SCAN+rVV10 single point (16 atoms, 8×8×8 k-mesh): 30 s on 16 vCPUs (AMD EPYC).", "Together these used 17 vCPU-minutes."]}}